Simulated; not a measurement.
{"formula": "Ti2CrRu", "space_group": "P4/mmm", "property": "plasma frequency and Fermi velocity", "method": {"name": "r²SCAN", "program": "The DFT code and BoltzTraP2 26.3.1", "known_error": "In our tests on 28 metals, its plasma frequencies missed the measured ones by 13% in the median and were mostly too high, most of all in the magnets Fe and FeSn, at 1.7 and 2.6 times the measured."}, "notes": ["BoltzTraP2 interpolated the bands from 312 irreducible k-points. The sums over the Fermi surface are at 300 K, without spin–orbit coupling. The plasma frequency is Drude's, unscreened. All electrons are taken to have one mean free path λ, which isn't calculated. Correlations that make electrons heavier are left out.", "These are the figures of the magnetic order that is given, and can change much with that order.", "The remaining notes are on the crystal's structure and ground state.", "r²SCAN puts the magnetic metals Cr, Fe and Co too low in energy beside many of their compounds, so one that has been made can seem unstable, most of all where that element is among its competing phases.", "r²SCAN can give a metal moments that are too large, or that the real one lacks, and can choose the wrong order."], "caution": "The crystal's structure or ground state is in some doubt; see the notes after the results.", "values": {"plasma_frequency_eV": 4.82, "rms_fermi_velocity_1e5_m_per_s": 3.93, "resistivity_times_mean_free_path_1e-16_ohm_m2": 9.68, "lowest_plasma_frequency_eV": 4.34, "highest_plasma_frequency_eV": 5.04, "resistivity_times_mean_free_path_along_best_axis_1e-16_ohm_m2": 8.63, "resistivity_times_mean_free_path_along_worst_axis_1e-16_ohm_m2": 12.8, "spin_polarisation_of_current_percent": -10}, "structure": {"cell": {"a": 3.058, "c": 6.197}, "sites": [["Ti", "2g", 0, 0, 0.2531], ["Cr", "1c", 0.5, 0.5, 0], ["Ru", "1d", 0.5, 0.5, 0.5]], "relaxed_in": "r²SCAN", "starting_structure": "a calculated one from the Alexandria database"}, "ground_state": {"method": "r²SCAN", "program": "dft", "energy_above_hull_meV_per_atom": 49, "magnetic_order": "ferromagnetic", "kind_of_order_is_decided_in_this_method": false}, "notes_on_the_results": {"notes": ["The plasma frequency is 5.04 eV in the ab plane and 4.34 along c, with a root mean square of 4.82.", "The resistivity times λ is 8.63 × 10⁻¹⁶ Ω m² in the ab plane and 12.8 along c, with a harmonic mean of 9.68.", "The mean plasma frequency is 3.23 eV for the majority spin and 3.57 eV for the minority spin, which add in squares. In these sums the two spins have 0.10 and 0.73 states per eV and atom, with root-mean-square velocities of 7.46 and 3.11 × 10⁵ m/s. With one relaxation time, the current's spin polarisation is 10%, in favour of the minority spin.", "The remaining notes are on the crystal's structure and ground state.", "The magnetic order is undecided, since the lowest states are too close to rank with confidence."]}, "run_times": {"this_property": ["r²SCAN single point with band energies, 3 runs (4 atoms, 3,584 k-points, spin-polarised): from 5 s (bands at 126 k-points) to 16 s (bands at 312 k-points) on 16 vCPUs, summing to 35 s.", "BoltzTraP2, band interpolation and Boltzmann transport, 2 runs (4 atoms, 10 bands): 12 s (126 irreducible k-points) and 14 s (312 irreducible k-points) on 4 vCPUs (AMD EPYC).", "Together these used 11 vCPU-minutes."]}}